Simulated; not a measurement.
{"formula": "ZrTiO4", "space_group": "P2/c", "property": "point defect", "of": {"defect": "F on O's site", "site": ["O", "4g", 0.239, 0.0776, 0.5915]}, "method": {"name": "HSE06 supercell at one k-point, with the atoms held where r²SCAN left them after a search in PBEsol, and corrected for its size", "program": "VASP 6.6.1, with our DFT code for the band gap and the permittivities, and pydefect 0.10.1 for the correction"}, "notes": ["Charges from +1 to −1 were calculated, in a supercell of 96 atoms whose images lie 10.4 Å apart. There, at one mean-value k-point, away from Γ, VASP relaxed eleven defect structures with PBEsol, and then, with r²SCAN, the best at each charge that the defect held. A relaxation stops, often at its first step in the second functional, once it is predicted to gain under 4 meV more in the first or 8 meV in the second, and that gain is counted. One that runs out of steps may have up to 50 meV left. The size correction (after Kumagai and Oba) uses a static permittivity of 20 to 43 by axis. Of two sites it is on the one that is lowest at a charge of +1, by 0.26 eV in PBEsol. Its other charges were started only there, and on another site its levels may differ.", "Only the nearest neighbours are listed, so longer bonds may be left out.", "In such a compound of Ti, HSE06's gap may be too wide as well as too narrow, and the levels' depths err with it.", "The remaining notes are on the crystal's structure and ground state.", "In a wide-gap oxide of Ti, V, Nb, Ta, Mo or W, the gap in r²SCAN is typically 0 to 15% below the measured edge of absorption, by our tests."], "caution": "Some of these results are doubtful; see the notes after them.", "values": {"host_band_gap_eV": 4.74, "stable_charges": [1, 0], "further_charges_may_be_stable": true, "transition_levels": [{"charges": "+1/0", "above_valence_band_eV": 3.84, "below_conduction_band_eV": 0.9}]}, "structure": {"cell": {"a": 4.901, "b": 5.186, "c": 5.047, "beta": 97.34}, "sites": [["Zr", "2e", 0, 0.237, 0.25], ["Ti", "2f", 0.5, 0.6948, 0.25], ["O", "4g", 0.239, 0.0776, 0.5915], ["O", "4g", 0.2558, 0.4355, 0.9941]], "relaxed_in": "r²SCAN", "starting_structure": "a calculated one from the Alexandria database"}, "ground_state": {"method": "r²SCAN", "program": "our DFT code", "energy_above_hull_meV_per_atom": 5, "magnetic_order": "none"}, "notes_on_the_results": {"notes": ["VASP then ran HSE06 on two of the defect's structures and on the perfect cell, with the atoms held. Those are the states that were stable in r²SCAN or might become so, and the hybrid hasn't tested any other charge. The valence-band top is the perfect cell's highest level, moved by r²SCAN's step from its k-point to the true top, and the gap of 4.7 eV is HSE06's by our DFT code.", "As the Fermi level rises through the gap, the defect's charge goes from +1 to 0. (+1/0) lies 3.84 eV above the valence-band top and 0.90 eV below the conduction-band bottom. No negative state was found to be stable in the gap (but no starting structure put a second electron into the first one's distortion).", "Counting from the valence-band top, the study from r²SCAN's energies, in the same gap, has (+1/0) at 3.90 eV. That study's energy at a charge of 0 isn't plain r²SCAN's, whose self-interaction tends to spread a carrier. The trapped electron's energy is taken from its orbital, as calculated in the same structure without that carrier.", "At a charge of +1, it has 1 Ti at 2.02 Å and 2 Zr at 2.24 to 2.33 Å, where O had 1 Ti at 1.85 Å and 2 Zr at 2.12 to 2.22 Å. At a charge of 0, with one unpaired electron and 92% of the atoms' spin on one Ti, it has 1 Ti at 2.01 Å, 2 Zr at 2.20 to 2.28 Å and 1 O at 2.45 Å, where O had 1 Ti at 1.85 Å, 2 Zr at 2.12 to 2.22 Å and 1 O at 2.54 Å.", "With self-interaction taken out, the study in r²SCAN traps an electron 0.84 eV from the conduction-band bottom, at a charge of 0. Methods can differ by half an eV or more on such a carrier, even on one structure.", "At a charge of −1 the extra electrons spread widely from each of the search's usual starting structures that settled in PBEsol, whose conduction band lies too low. So four distorted starting structures were relaxed again at a k-point where that band lies 0.11 eV higher. None gave a settled structure with those electrons localised in the gap. A DX centre isn't ruled out."], "on_the_method": {"known_error": "Twenty donors' levels were 0.13 eV from measured ones on average, but the eight deeper than 0.1 eV were 0.3 off and the worst 1.2."}}, "run_times": {"this_property": ["Our DFT code, r²SCAN single point (12 atoms, 90 k-points): 8 s on 4 vCPUs (AMD EPYC).", "Our DFT code, HSE06 single point with band energies (12 atoms, 40 k-points, bands at 6 k-points): 50 s on 16 vCPUs (AMD EPYC).", "Our DFT code, r²SCAN single point with band energies (12 atoms, 160 k-points, bands at 4 k-points): 12 s on 4 vCPUs (AMD EPYC).", "Our DFT code, r²SCAN DFPT Γ-point phonons, permittivity and Born charges with their ground state (12 atoms, 90 k-points, further k-points of its own for the field's response): 20 s on 16 vCPUs (AMD EPYC).", "pydefect, finite-size charge corrections, 18 runs: 3 to 5 s each on 4 vCPUs, summing to 64 s.", "Its runs, timed or not, include those on the perfect crystal, and the semilocal search for the defect's structures."]}}